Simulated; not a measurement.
{"formula": "Ba3Mg7In4", "space_group": "C2/m", "property": "surface energy and work function", "of": {"face": "(0 1 0)", "termination": "Ba3Mg7In4, with Ba3Mg7In4 at 2.56 Å beneath it as cut"}, "method": {"name": "r²SCAN on a slab", "program": "dft", "known_error": "In our r²SCAN tests, work functions were 0.2 eV too low on average and up to 0.7 (37 faces of 16 crystals), and five elements' mean surface energies within 21% of measurement; compounds' are untested."}, "notes": ["The surface stress is rough: in our test on one face of a metal, it went from 0.8 to 1.9 N/m with the mesh and the thickness.", "The cut breaks 12.3 Ba–Mg (3.58 to 4.16 Å), 7.4 Ba–In (3.59 to 3.77 Å), 7.4 Mg–In (2.96 to 3.23 Å) and 4.9 Mg–Mg (3.26 to 3.46 Å) bonds per nm², for the two new faces together.", "The slab is bare and stoichiometric. A learned potential (PET-OMat) chose its cut and starting positions, from which r²SCAN relaxed it. A reconstruction may have been missed, and no other thickness was tried."], "values": {"surface_energy_J_per_m2": 0.68, "work_function_eV": 3.34, "tensile_surface_stress_averaged_over_directions_N_per_m": 0.7, "outer_atoms_move_out_from_slab_middle_A": {"In": 0.05, "Mg": {"least": -0.37, "greatest": 0.06}, "Ba": {"least": -0.04, "greatest": 0.18}}}, "structure": {"cell": {"a": 18.562, "b": 5.113, "c": 10.594, "beta": 124.24}, "sites": [["Ba", "2a", 0, 0, 0], ["Ba", "4i", 0.295, 0, 0.2936], ["Mg", "2c", 0, 0, 0.5], ["Mg", "4i", 0.1516, 0, 0.4245], ["Mg", "4i", 0.3309, 0, 0.9815], ["Mg", "4i", 0.4988, 0, 0.6894], ["In", "4i", 0.1269, 0, 0.8384], ["In", "4i", 0.3455, 0, 0.7134]], "relaxed_in": "r²SCAN", "starting_structure": "a calculated one from the Alexandria database", "slab": {"atoms": 56, "thickness_A": 10.2, "surface_cell": {"a": 10.59, "b": 15.35, "gamma": 89.4}}}, "ground_state": {"method": "r²SCAN", "program": "dft", "energy_above_hull_meV_per_atom": 33, "magnetic_order": "none"}, "run_times": {"this_property": ["The learned potential PET-OMat, first guess at the structure, which DFT may not use (14 atoms): 10 s on 4 vCPUs (AMD EPYC).", "The learned potential PET-OMat, screening and relaxations of candidate slabs, 3 runs (at most 112 atoms): from 40 s (1 face) to 5.4 min (14 faces) on 16 vCPUs, summing to 8.2 min.", "r²SCAN relaxation in a fixed cell, 4 runs (cell with vacuum): from 34 s (28 atoms, 32 k-points, 5 steps) to 3.9 min (56 atoms, 16 k-points, 5 steps) on 16 vCPUs, summing to 7.2 min.", "r²SCAN single point, 8 runs: from 25 s (14 atoms, 528 k-points) to 2.4 min (28 atoms, 66 k-points, cell with vacuum) on 16 vCPUs, summing to 12 min.", "Together these used 7.2 vCPU-hours.", "These runs were for 4 cuts of its faces together."]}}